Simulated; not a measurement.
{"formula": "As2SeS2", "space_group": "P2_1/c", "property": "point defect", "of": {"defect": "interstitial Se"}, "method": {"name": "r²SCAN+rVV10 supercell at one k-point, searched from several starting structures in PBEsol, corrected for its size, and set against HSE06's band edges", "program": "VASP 6.6.1, with our DFT code for the band edges and the permittivity, and pydefect 0.10.1 for the correction", "known_error": "This sort of defect wasn't checked systematically, but donors' levels deeper than 0.1 eV were 0.4 eV from measured ones on average, and anion vacancies' 0.6 eV; formation energies were 0.5 eV off for Schottky and Frenkel pairs, nearly all in halides, and a like calculation of neutral oxygen vacancies was 0.8 eV off."}, "notes": ["Charges from +2 to −2 were calculated, in a supercell of 60 atoms whose images lie 9.5 Å apart. There, at one mean-value k-point, away from Γ, VASP relaxed 22 defect structures with PBEsol, and then, with r²SCAN+rVV10, the best at each charge that the defect held. A relaxation stops, often at its first step in the second functional, once it is predicted to gain under 4 meV more in the first or 8 meV in the second, and that gain is counted. One that runs out of steps may have up to 50 meV left. The size correction (after Kumagai and Oba) uses a static permittivity of 7.8 to 15.4 by axis.", "Each charge's spin was chosen at a k-point that splits degenerate levels, and in PBEsol unless another came close there, so a higher one may be the true one. Only its likeliest places were calculated, so a lower one may have been missed. Only the nearest neighbours are listed, so longer bonds may be left out.", "The remaining notes are on the crystal's structure and ground state.", "The gap in r²SCAN+rVV10 is typically 20 to 30% too narrow, by our tests."], "caution": "Some of these results are doubtful; see the notes after them.", "structure": {"cell": {"a": 4.483, "b": 9.458, "c": 11.921, "beta": 107.48}, "sites": [["As", "4e", 0.053, 0.1288, 0.2785], ["As", "4e", 0.2881, 0.673, 0.9833], ["Se", "4e", 0.1802, 0.0825, 0.6633], ["S", "4e", 0.0602, 0.7044, 0.5987], ["S", "4e", 0.3688, 0.6313, 0.3831]], "relaxed_in": "r²SCAN+rVV10", "starting_structure": "a calculated one from the Alexandria database"}, "values": {"host_band_gap_eV": 1.79, "stable_charges": [2, 1, 0], "further_charges_may_be_stable": true, "transition_levels": [{"charges": "+2/+1", "above_valence_band_eV": null, "below_conduction_band_eV": null}, {"charges": "+1/0", "above_valence_band_eV": null, "below_conduction_band_eV": null}], "formation_energy_with_fermi_level_at_valence_band_top_eV": {"+2": 0.33, "+1": null, "0": 0.89, "-2": 4.69}, "formation_energy_with_fermi_level_in_mid_gap_eV": 0.89, "growth_for_these_energies": {"favours_the_defect": "most", "chemical_potentials_from_elements_at_0_K_eV": {"Se": 0.0}, "in_equilibrium_with": ["the phases into which the crystal would decompose, in its place", "elemental Se"]}, "opposite_growth": {"chemical_potentials_from_elements_at_0_K_eV": {"Se": -0.16}, "in_equilibrium_with": ["the phases into which the crystal would decompose, in its place", "solid As₂S₃ from the Materials Project", "solid As₂Se₂S from our own calculations", "solid As₄S₄ from the Materials Project"], "adds_to_formation_energy_eV": 0.16}, "unpaired_electrons": {"+2": 0, "+1": 1, "0": 0}}, "ground_state": {"method": "r²SCAN+rVV10", "program": "our DFT code", "energy_above_hull_meV_per_atom": 20, "magnetic_order": "none"}, "notes_on_the_results": {"notes": ["Aligned by the mean electrostatic potential, HSE06's valence-band top lies 0.31 eV below r²SCAN+rVV10's, and its conduction-band bottom 0.25 eV above r²SCAN+rVV10's, whose gap is 1.23 eV with the supercell's settings. Unless it is said below, a deep level stays put while those edges move, so its depth changes by that edge's shift.", "No negative state was found to be stable in the gap (though the crossing (0/−2) lies only 0.11 eV inside the conduction band). It isn't clear whether one of its orbitals shifts with a band edge from r²SCAN to HSE06, which leaves its level (+2/+1) unsettled.", "At a charge of 0, it has 1 S at 2.17 Å and 1 As at 2.41 Å, and one S atom has moved 1.5 Å away from it. At a charge of +1, with one unpaired electron and 49% of the atoms' spin on one S and one Se, it has 1 S at 2.17 Å and 1 As at 2.44 Å, and one S atom has moved 1.5 Å away from it. At a charge of +2, it has 1 S at 2.29 Å and 1 As at 2.43 Å, and one S atom has moved 1.7 Å away from it.", "At a charge of −2 it or the atoms near it can rearrange, but the best such structure that was found misses being stable by 0.21 eV where it comes nearest: it has 2 S at 2.22 to 2.70 Å and 1 As at 2.60 Å, and one As atom has moved 1.0 Å away from it.", "These energies put the crystal 12 meV per atom above its competing phases of other formulas, which is within the functional's error, so it is taken as level with them, which narrows the chemical potentials' range or fixes them.", "At a charge of +1 the defect can capture an electron from the conduction-band bottom, which frees 1.50 eV. Its luminescence isn't settled, since its level (+1/0) turns on whether one of its orbitals moves with a band edge, which is in doubt, so these numbers are only for information. The atoms then move, by 3.3 amu^½ Å in mass-weighted distance, and give 0.27 eV to phonons, so the emission peaks at 1.24 eV. Of that relaxation, 0.04 eV is the correction for the cell's size, mostly for the ions' polarisation beyond it. The motion and its forces are only those within the cell. By the forces that set off that motion, the phonons' mean energy is 23 meV, and so the Huang–Rhys factor is 12. That makes the band 0.18 eV wide at half its height in the cold, and 0.28 eV at 300 K. The two states' parabolas cross 1.4 eV up, which is the classical barrier to capture without light. Any error in HSE06's gap passes into these energies.", "At a charge of −2 at least one starting structure didn't settle, or rearranged the whole cell, and is left out. Not every starting structure settled in the search for a distortion that traps a hole at a charge of −2, so a lower state at a charge of −1 may have been missed.", "These numbers aren't settled, and are only for information. With the Fermi level at the valence-band top, the formation energy came out at 0.60 eV at a charge of +1. Counted from the valence-band top, the runs put the level (+2/+1) at 0.27 eV and the level (+1/0) at 0.29 eV.", "The remaining notes are on the crystal's structure and ground state.", "The crystal lies 20 meV per atom above another structure of this formula, one from our own calculations in space group P2_1/c too but with its atoms arranged differently."]}, "run_times": {"this_property": ["Our DFT code, r²SCAN single point, 2 runs (20 atoms): 12 s (20 k-points) and 32 s (84 k-points) on 4 vCPUs (Intel Xeon 6975P-C).", "Our DFT code, r²SCAN single point with band energies, 2 runs (20 atoms, 20 k-points): 24 s (bands at 19 k-points) and 32 s (bands at 63 k-points) on 4 vCPUs.", "Our DFT code, r²SCAN single point with band energies (20 atoms, 48 k-points, bands at 4 k-points): 7 s on 16 vCPUs (AMD EPYC).", "Our DFT code, HSE06 single point with band energies (20 atoms, 45 k-points, bands at 2 k-points): 4.6 min on 32 vCPUs (AMD EPYC).", "Our DFT code, r²SCAN DFPT Γ-point phonons, permittivity and Born charges with their ground state (20 atoms, 48 k-points, further k-points of its own for the field's response): 8 s on one H100 GPU.", "pydefect, finite-size charge corrections, 18 runs: 2 to 3 s each on 4 vCPUs, summing to 42 s.", "Its runs, timed or not, include those on the perfect crystal, and any on an element, but not those behind its hull of competing phases."]}}